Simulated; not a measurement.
{"formula": "YScAu4Al2", "space_group": "R-3m", "property": "optical response and colour of a metal", "method": {"name": "r²SCAN", "program": "dft", "known_error": "In our tests on 21 metals, its reflectance near 633 nm missed the measured one by 4 percentage points in the median, but by 19 to 28 in copper, TiN and AuAl₂, and in an earlier test by 38 in VN."}, "notes": ["The spectrum is that of independent particles, without local fields or spin–orbit coupling. The free electrons' damping isn't calculated, but taken as 0.1 eV. The transitions between bands are smeared by 0.1 eV, and their lifetimes, which would smooth peaks and dips, are left out.", "A reflectance is a flat surface's at normal incidence, and the colour is that of its mirror reflection in daylight. They and ε are means over polarisations. The film is free-standing and has that mean ε, and the sunlight is AM1.5G. The sphere is far smaller than the wavelength, and a value for a range is a mean over photon energy.", "r²SCAN puts the filled d bands of Au too high, so any transitions from them begin too low, in a true metal by some tenths of an eV.", "The lowest plasmon is taken as the first energy at which ε₁ rises through zero with an ε₂ under 2, or under 5 if that zero is sharp. The strongest peak of energy loss can lie far higher. Over 8 eV ε₁ often grazes zero, so the plasmon can be many eV wide, and another zero could have counted. Its energy hasn't been tested against measurement."], "structure": {"cell": {"a": 4.565, "c": 24.975}, "sites": [["Y", "3a", 0, 0, 0], ["Sc", "3b", 0, 0, 0.5], ["Au", "6c", 0, 0, 0.1233], ["Au", "6c", 0, 0, 0.3901], ["Al", "6c", 0, 0, 0.2434]], "relaxed_in": "r²SCAN", "starting_structure": "a calculated one from the Alexandria database"}, "values": {"unscreened_plasma_energy_of_free_electrons_eV": 5.75, "least_unscreened_plasma_energy_over_polarisations_eV": 5.13, "polarisation_of_plasmon_and_onset": "across c", "lowest_plasmon_eV": 12.85, "interband_onset_eV": null, "reflectance_percent": {"450 nm": 50, "550 nm": 58, "633 nm": 63, "650 nm": 64}, "permittivity_at_633_nm": {"ε1": -8.1, "ε2": 15}, "interband_ε2": {"0.5 eV": 67, "0.75 eV": 39, "1 eV": 32, "1.25 eV": 20, "1.5 eV": 18, "2 eV": 14, "3 eV": 8.8, "5 eV": 7.8}, "plasmonic_quality_−ε1/ε2_at_633_nm": 0.54, "colour_CIELAB": {"L*": 81, "a*": 0, "b*": 7, "C*": 7}, "sunlight_absorbed_by_an_opaque_piece_percent": 35, "daylight_through_a_10_nm_film_percent": 30, "width_of_hyperbolic_range_eV": 0.0, "absorption_of_a_small_sphere_in_water_um2_per_um3": {"400 to 700 nm": 22, "700 to 1350 nm": 5.2}, "mean_interband_ε2_from_800_to_2500_nm": 32}, "ground_state": {"method": "r²SCAN", "program": "dft", "energy_above_hull_meV_per_atom": 71, "magnetic_order": "none"}, "notes_on_the_results": {"notes": ["The free electrons' plasma energy is 5.75 eV (6.0 across c and 5.1 along c). The plasmon is given for light polarised across c, where the crystal conducts best. That polarisation's ε₁ first rises through zero at 3.73 eV, but with an ε₂ of 8.0 that is too damped to count as a plasmon. The lowest zero that is sharp, or has little loss, is the plasmon at 12.85 eV.", "Up to 8 eV, the mean ε₂ of the transitions between bands has a local peak of 8.1 at 5.4 eV. For light polarised across c, the ε₂ of the transitions between bands is already over 1 at 0.3 eV, the lowest energy that is looked at, so no onset is given. A clear window, in which it stays under 1 just above the plasmon, is looked for only where the plasmon lies under 5 eV.", "At 633 nm, depending on the polarisation, it reflects 65% across c and 59% along c, a contrast of 6 points.", "The absorption of a small sphere of it in water has no strong, clear peak between 0.5 and 5 eV, but rises to 53 μm² per μm³ by 5 eV. The sphere's plasmon needs ε₁ near −3.5 and a small ε₂.", "From 3.73 eV to 4.44 eV, ε₁ is negative for one polarisation and positive for another, and that is the widest of several such stretches. But to count as hyperbolic it has to be larger in size than ε₂ in both, and no such range is 0.05 eV wide. Within that stretch it comes nearest at 4.24 eV, where ε is 0.35 + 7.8i across c and −0.91 + 5.4i along c."]}, "run_times": {"this_property": ["r²SCAN single point with independent-particle optics (8 atoms, 400 k-points, 108 bands, k·p interpolation between the k-points): 72 s on 4 vCPUs (Intel Xeon)."]}}